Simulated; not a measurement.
{"title": "Later ligand exchange, on hydroxylated monoclinic HfO₂(-111), with 2.3 terminal OH and 2.3 bridging OH per nm²: first HfI₄ binds at O–H and loses I as HI; and in this step the grafted group loses I as HI to another O–H", "sort": "later ligand exchange", "process": "Steps of this sort occur in a precursor's half-cycle of atomic layer deposition. These molecules and this surface are one of many combinations that were calculated for comparison, and need not be a working process.", "equation": "O–H* + O–HfI₃* → (O)₂HfI₂* + HI", "notation": "A star marks what is bound to the surface. The atoms before a grafted atom count the surface's hydrogens that its ligands have taken, and it may be bonded to more.", "surface": "hydroxylated monoclinic HfO₂(-111), with 2.3 terminal OH and 2.3 bridging OH per nm², carrying the product of O–H* + HfI₄ → O–HfI₃* + HI. Its Hf atom is bonded to two O and one OH of the face's own", "molecules": ["HfI₄, hafnium tetraiodide", "HI, hydrogen iodide"], "series": [{"series": "on several surfaces: first HfI₄ binds at X–H and loses I as HI; and in this step the grafted group loses I as HI to another X–H", "what_changes": "the surface", "here": "hydroxylated monoclinic HfO₂(-111), with 2.3 terminal OH and 2.3 bridging OH per nm²"}, {"series": "on hydroxylated monoclinic HfO₂(-111), with 2.3 terminal OH and 2.3 bridging OH per nm²: first HfL₄ binds at O–H and loses L as HL; and in this step the grafted group loses L as HL to another O–H", "what_changes": "the ligand L", "here": "I"}, {"series": "on hydroxylated monoclinic HfO₂(-111), with 2.3 terminal OH and 2.3 bridging OH per nm²: HfI₄ loses one I after another, the first as it arrives from the gas", "what_changes": "the number of ligands already lost", "here": 1}], "method": {"slab": "The slab was cut from the bulk crystal, with 3 trilayers, of which the lowest is held. Water was split on it, at places that were sought with the learned potential PET-MAD and ranked in r²SCAN+rVV10. Its back has the same ending, which is held too. The cell has r²SCAN+rVV10's own lattice constants. A terminal OH can lean over to bridge two Hf at almost no change of energy, so an adsorbate can move it. On the like face of ZrO₂ every OH is bridging. For this record DFT relaxed all but the 45 held atoms of the slab's 129 (Hf₃₇H₁₁O₇₈I₃), in a periodic cell of 11.87 by 12.09 Å at 114° (1.31 nm²) that is 27.5 Å high.", "dft": "Plane-wave PAW DFT in our DFT code, with a cutoff of 540 eV (around which the plane waves fade out), the Γ point alone, Gaussian smearing of 0.01 eV and a dipole correction. Each gas is one molecule in a box, at the same cutoff. Structures were converged on r²SCAN+rVV10's own forces, to 0.03 eV/Å unless a doubt says otherwise, by our optimiser, in which a learned potential only chooses the next point. Each energy is then a single point with a search for lower electronic states, magnetic ones included. The values in HSE06-D3(BJ), rev-vdW-DF2, RPBE and ωB97M-V are such single points on r²SCAN+rVV10's structures, and not those methods' own minima or saddles. RPBE has no dispersion term, so can put a state that dispersion binds, as it does a large adsorbed molecule, far too high.", "search": "Paths were searched with the potential PET-MAD (PET-MAD-S 1.6, learned from r²SCAN without spin), with D3(BJ) added. From 12 choices of reacting atoms it relaxed 209 poses with the bonds half made, tried to climb from 32 of them to saddles, and drove the bonds from 20 other starts, and found 22 paths, repeats included. The choices were of these sorts: at an OH bonded to two Hf, with that group's own hydrogen; with the proton of an OH bonded to one Hf, the Hf keeping the bonds that it has; with the proton of an OH bonded to two Hf, the Hf keeping the bonds that it has. A second learned potential made 146 further searches for saddles. The path that is given began as the second potential's proposal. 4 of the lowest paths were then tried in DFT. The record gives one that runs downhill from the gas if there is one, and otherwise the lowest, preferring those without side reactions. Each saddle has a negative curvature in DFT, and was followed down on both sides. A lower path, or another reaction altogether, may exist.", "zero_point_terms": "They are harmonic, from the vibrations of 10 atoms at and around the reacting bonds, with all the others held. Each is for r²SCAN+rVV10's own states, and needn't suit a method whose value is between others.", "warnings": "The optimiser's points go through the program's interface for dynamics, which can warn of a trajectory's energy whenever the search jumps to an unrelated structure. A real change of electronic state at a given structure shows against its single point, and is then listed as a doubt."}, "known_errors": ["This sort of step missed our check against measurements. Against 4 measured apparent activation energies, of silanes with silica's OH and of water with Al–CH₃, with zero-point terms added, r²SCAN+rVV10 was off by 0.27 eV on average (31% of their mean size), and too low in 2. On the same structures the error was 0.26 eV (30%) in HSE06-D3(BJ), 0.28 eV (33%) in rev-vdW-DF2, 0.48 eV (56%) in RPBE. Of 5 differences over 0.3 eV between those cases, r²SCAN+rVV10 had the right sign in 3, and was off by 0.45 eV (55%) on average. One reference was measured in supercritical CO₂, and one is our slope through two measured rates. No barrier of a metal precursor, or on a nitride, was checked. As a rough test of energies, one molecule's ligand exchanges in r²SCAN+rVV10 released this share of a whole cycle's measured heat, which includes the film's condensation: 72% for Al₂O₃.", "In 97 random steps of this kind, searched with one potential, a second search with twice the tries found a path more than 0.1 eV lower, or one with no barrier, in 16, where barriers averaged 0.9 eV. Three slower ones hadn't ended, and neither search can find a mechanism that wasn't among its routes.", "On our structures, mostly of non-metals, VASP's single points repeated 133 of r²SCAN+rVV10's barriers to 0.008 eV on average (1% of their mean size), and 159 reaction energies to 0.012 eV (1%). A finer k-mesh moved such values by under 0.01 eV on average (under 1%), and by 0.17 eV at most.", "Energies are electronic ones, extrapolated to no smearing, with no zero-point, thermal or entropy terms and no spin–orbit coupling. They hold for this slab and coverage, and the slab's size wasn't varied for this case."], "reacting_bonds": {"site_and_mechanism": "at an OH bonded to two Hf, with that group's own hydrogen", "bonds_to_form": ["H125–I129"], "bonds_to_break": ["O122–H125"], "bonds_free_to_break_or_stay": ["Hf102–I129", "Hf126–I129"]}, "outcome": "One saddle was found on the path. The path's largest rise is from the surface before the step to the products apart.", "values": [{"quantity": "barrier", "definition": "The energy of the saddle less that of the surface before the step.", "eV": {"r²SCAN+rVV10": 1.27, "HSE06-D3(BJ)": 1.38, "rev-vdW-DF2": 1.12, "RPBE": 1.08, "ωB97M-V": 1.43}, "agreement": "The slab's 4 methods with dispersion span 0.31 eV, or 24% of r²SCAN+rVV10's value.", "zero_point_term_to_add_eV": {"r²SCAN+rVV10": -0.16}}, {"quantity": "reverse barrier", "definition": "The energy of the saddle less that of the path's end.", "eV": {"r²SCAN+rVV10": 0.18, "HSE06-D3(BJ)": 0.19, "rev-vdW-DF2": 0.18, "RPBE": 0.21, "ωB97M-V": 0.24}, "agreement": "The slab's 4 methods with dispersion span 0.06 eV, or 33% of r²SCAN+rVV10's value.", "zero_point_term_to_add_eV": {"r²SCAN+rVV10": -0.04}}, {"quantity": "largest rise", "definition": "Each method's own largest rise from one state to a later one, between the reactants and the products, among the states that it calculated. In r²SCAN+rVV10 it's from the surface before the step to the products apart.", "eV": {"r²SCAN+rVV10": 1.94, "HSE06-D3(BJ)": 2.15, "rev-vdW-DF2": 1.66, "RPBE": 1.08, "ωB97M-V": 2.07}, "agreement": "The slab's 4 methods with dispersion span 0.49 eV, or 25% of r²SCAN+rVV10's value.", "zero_point_term_to_add_eV": {"r²SCAN+rVV10": -0.17}}, {"quantity": "reaction energy", "definition": "The energy of the products apart less that of the surface before the step. It's negative where the step releases energy. The surface after was relaxed from this path's end, and may not be in its lowest form.", "eV": {"r²SCAN+rVV10": 1.94, "HSE06-D3(BJ)": 2.15, "rev-vdW-DF2": 1.66, "RPBE": 0.88, "ωB97M-V": 2.07}, "agreement": "The slab's 4 methods with dispersion agree on the sign, and span 0.49 eV, or 25% of r²SCAN+rVV10's value. RPBE, without dispersion, has the same sign as r²SCAN+rVV10.", "zero_point_term_to_add_eV": {"r²SCAN+rVV10": -0.17}}, {"quantity": "reaction energy to the lowest product found", "definition": "The same equation's energy, to the lowest product of a separate search over sites and conformers, which a learned potential proposed and DFT relaxed. No path to that product was calculated. This case's series take this value. Its route or site, before it relaxed: at an OH bonded to two Hf, with that group's own hydrogen. In it Hf107 is bonded to O83, O96, O85, O109 and O116; O122 is bonded to Hf126 and Hf99; Hf126 is bonded to O122, O117, O114, I127 and I129.", "eV": {"r²SCAN+rVV10": 1.83, "HSE06-D3(BJ)": 2.04, "rev-vdW-DF2": 1.54, "RPBE": 0.8, "ωB97M-V": 1.98}, "agreement": "The slab's 4 methods with dispersion agree on the sign, and span 0.50 eV, or 27% of r²SCAN+rVV10's value. RPBE, without dispersion, has the same sign as r²SCAN+rVV10."}, {"quantity": "reaction energy before anything leaves", "definition": "The energy of the path's end less that of the surface before the step.", "eV": {"r²SCAN+rVV10": 1.09, "HSE06-D3(BJ)": 1.19, "rev-vdW-DF2": 0.94, "RPBE": 0.86, "ωB97M-V": 1.18}, "agreement": "The slab's 4 methods with dispersion agree on the sign, and span 0.25 eV, or 23% of r²SCAN+rVV10's value. RPBE, without dispersion, has the same sign as r²SCAN+rVV10.", "zero_point_term_to_add_eV": {"r²SCAN+rVV10": -0.13}}, {"quantity": "desorption energy of what leaves", "definition": "The energy of the products apart less that of the path's end. It includes the surface's relaxation afterwards, and no barrier to it was searched for.", "eV": {"r²SCAN+rVV10": 0.85, "HSE06-D3(BJ)": 0.96, "rev-vdW-DF2": 0.72, "RPBE": 0.02, "ωB97M-V": 0.89}, "agreement": "The slab's 4 methods with dispersion agree on the sign, and span 0.24 eV, or 28% of r²SCAN+rVV10's value.", "zero_point_term_to_add_eV": {"r²SCAN+rVV10": -0.04}}], "rate_constants": {"about": "log₁₀ of rates in s⁻¹ over one saddle at one site, by harmonic transition-state theory. Each takes its method's energies, and r²SCAN+rVV10's quantum vibrations of the atoms that the zero-point terms cover, with those under 50 cm⁻¹ raised to that. The spread is that of the methods with dispersion. It isn't the whole error, since tunnelling, other paths, anharmonic motion and the other atoms' entropy are left out. None is given where a barrier is too low for the theory, or from a molecule that the method binds by under 3kT. They haven't been checked against measurements, and aren't rates of growth or etching.", "tables": [{"of": "From the surface before the step over the saddle. The products lie above this saddle, so the whole step can be far slower.", "rates": [{"celsius": 100, "log10_per_second": {"r²SCAN+rVV10": -2.1, "HSE06-D3(BJ)": -3.6, "rev-vdW-DF2": 0.0, "RPBE": 0.6, "ωB97M-V": -4.2}, "spread_in_decades": 4.2}, {"celsius": 200, "log10_per_second": {"r²SCAN+rVV10": 1.2, "HSE06-D3(BJ)": 0.0, "rev-vdW-DF2": 2.8, "RPBE": 3.3, "ωB97M-V": -0.5}, "spread_in_decades": 3.3}, {"celsius": 300, "log10_per_second": {"r²SCAN+rVV10": 3.3, "HSE06-D3(BJ)": 2.3, "rev-vdW-DF2": 4.7, "RPBE": 5.0, "ωB97M-V": 1.9}, "spread_in_decades": 2.8}, {"celsius": 400, "log10_per_second": {"r²SCAN+rVV10": 4.8, "HSE06-D3(BJ)": 4.0, "rev-vdW-DF2": 5.9, "RPBE": 6.3, "ωB97M-V": 3.6}, "spread_in_decades": 2.3}]}, {"of": "Backwards from the path's end over the saddle. The molecule can desorb instead, so this doesn't rank gases by how readily they react.", "rates": [{"celsius": 100, "log10_per_second": {"r²SCAN+rVV10": 10.4, "HSE06-D3(BJ)": 10.3, "rev-vdW-DF2": 10.4, "RPBE": null, "ωB97M-V": 9.6}, "spread_in_decades": 0.8}, {"celsius": 200, "log10_per_second": {"r²SCAN+rVV10": 10.8, "HSE06-D3(BJ)": 10.7, "rev-vdW-DF2": 10.8, "RPBE": null, "ωB97M-V": 10.2}, "spread_in_decades": 0.6}, {"celsius": 300, "log10_per_second": {"r²SCAN+rVV10": 11.1, "HSE06-D3(BJ)": 11.0, "rev-vdW-DF2": 11.1, "RPBE": null, "ωB97M-V": 10.6}, "spread_in_decades": 0.5}, {"celsius": 400, "log10_per_second": {"r²SCAN+rVV10": 11.3, "HSE06-D3(BJ)": 11.2, "rev-vdW-DF2": 11.3, "RPBE": null, "ωB97M-V": 10.9}, "spread_in_decades": 0.4}]}]}, "states": {"about": "All of these are r²SCAN+rVV10's, unless a key names another method. An atom's number is its place in the cell, and a bonded neighbour is any atom within about 1.3 times the sum of the covalent radii, which at a saddle can be a mere contact. Energies count from the surface before the step, with any arriving gas far away. An imaginary wavenumber is from DFT's curvature along a direction that the optimiser's model gave, so its size is a lower limit. Stiff vibrations are the harmonic ones above 1300 cm⁻¹, of the atoms around the reacting bonds alone. A slab's gap and edges are those of the whole thin slab at its k-points, surface states and underside included, so they aren't the material's own. Where a molecule has no bound empty level, its LUMO is a state of its box. The dipole is the whole cell's, and is positive where its positive end is on top.", "in_order": [{"state": "the surface before the step", "is": "a minimum", "energy_eV": 0.0, "lengths_Å": {"H125–I129": 2.71, "O122–H125": 0.97, "Hf102–I129": 3.29, "Hf126–I129": 2.96}, "stiff_vibrations_per_cm": [3646], "bonded_neighbours_Å": {"Hf102": "O81 2.01, O104 2.06, O96 2.12, O110 2.13, O114 2.15, O90 2.30, I129 3.29", "O122": "H125 0.97, Hf126 2.09, Hf99 2.24", "H125": "O122 0.97", "Hf126": "O117 1.97, O122 2.09, O114 2.11, I127 2.73, I129 2.96, I128 3.07", "I129": "Hf126 2.96, Hf102 3.29"}, "bader_charges_e": {"Hf102": 2.69, "O122": -1.28, "H125": 0.59, "Hf126": 2.45, "I129": -0.63}, "gap_eV": {"r²SCAN+rVV10": 3.63, "HSE06-D3(BJ)": 4.45}, "band_edges_from_the_vacuum_eV": {"r²SCAN+rVV10": {"highest_filled": -6.84, "lowest_empty": -3.21}, "HSE06-D3(BJ)": {"highest_filled": -7.26, "lowest_empty": -2.81}}, "dipole_e_Å": -0.71}, {"state": "the path's start", "is": "a minimum", "energy_eV": 0.01, "lengths_Å": {"H125–I129": 2.69, "O122–H125": 0.97, "Hf102–I129": 3.24, "Hf126–I129": 2.93}}, {"state": "the saddle", "is": "a saddle", "energy_eV": 1.27, "lengths_Å": {"H125–I129": 1.68, "O122–H125": 1.85, "Hf102–I129": 3.55, "Hf126–I129": 3.21}, "angles_deg": {"O122–H125–I129": 142, "Hf102–I129–H125": 70, "Hf126–I129–H125": 53}, "imaginary_wavenumber_per_cm": 257, "stiff_vibrations_per_cm": [1787], "bonded_neighbours_Å": {"Hf102": "O81 1.98, O104 2.07, O110 2.09, O96 2.12, O114 2.12, O90 2.30, I129 3.55", "O122": "Hf126 1.92, Hf99 2.08", "H125": "I129 1.68", "Hf126": "O122 1.92, O117 1.96, O114 2.09, I127 2.75, I129 3.21, I128 3.26", "I129": "H125 1.68, Hf126 3.21, Hf102 3.55"}, "bader_charges_e": {"Hf102": 2.69, "O122": -1.24, "H125": 0.1, "Hf126": 2.45, "I129": -0.07}, "gap_eV": {"r²SCAN+rVV10": 3.73, "HSE06-D3(BJ)": 4.54}, "dipole_e_Å": -0.58}, {"state": "the path's end", "is": "a minimum", "energy_eV": 1.09, "lengths_Å": {"H125–I129": 1.63, "O122–H125": 3.43, "Hf102–I129": 3.48, "Hf126–I129": 3.22}, "stiff_vibrations_per_cm": [2230], "bonded_neighbours_Å": {"Hf102": "O81 1.99, O104 2.08, O110 2.09, O96 2.12, O114 2.13, O90 2.29, I129 3.48", "O122": "Hf126 1.88, Hf99 2.04", "H125": "I129 1.63", "Hf126": "O122 1.88, O117 1.97, O114 2.09, I127 2.76, I129 3.22, I128 3.39", "I129": "H125 1.63, Hf126 3.22, Hf102 3.48"}, "bader_charges_e": {"Hf102": 2.69, "O122": -1.24, "H125": -0.03, "Hf126": 2.45, "I129": 0.09}, "gap_eV": {"r²SCAN+rVV10": 3.7, "HSE06-D3(BJ)": 4.48}, "dipole_e_Å": -0.53}, {"state": "the surface after the step", "is": "a minimum", "bonded_neighbours_Å": {"Hf102": "O81 1.97, O104 2.07, O110 2.08, O114 2.11, O96 2.12, O90 2.29", "O122": "Hf126 1.88, Hf99 2.04", "Hf126": "O122 1.88, O117 1.94, O114 2.07, I127 2.75, I128 3.28"}, "bader_charges_e": {"Hf102": 2.69, "O122": -1.24, "Hf126": 2.45}, "gap_eV": {"r²SCAN+rVV10": 3.7, "HSE06-D3(BJ)": 4.52}, "band_edges_from_the_vacuum_eV": {"r²SCAN+rVV10": {"highest_filled": -6.84, "lowest_empty": -3.14}, "HSE06-D3(BJ)": {"highest_filled": -7.26, "lowest_empty": -2.74}}, "dipole_e_Å": -0.69}, {"state": "the leaving gas", "is": "a molecule of HI", "lengths_Å": {"H125–I129": 1.61}, "stiff_vibrations_per_cm": [2320], "bonded_neighbours_Å": {"H125": "I129 1.61", "I129": "H125 1.61"}, "bader_charges_e": {"H125": -0.06, "I129": 0.06}, "homo_lumo_gap_eV": {"r²SCAN+rVV10": 5.61, "HSE06-D3(BJ)": 6.19}}]}, "structures": {"about": "Positions in Å of the reacting groups and the atoms that hold them, with the vacuum along +z. The slab is periodic in its plane, so two bonded atoms may be printed a cell apart. The minima and saddles are r²SCAN+rVV10's.", "the path's start": "O81 4.55 2.99 12.86; O90 2.40 3.67 14.01; O96 5.47 1.39 14.88; Hf99 1.98 5.60 14.70; Hf102 4.50 3.28 14.86; O104 6.51 3.76 14.94; O110 4.02 5.31 15.29; O114 3.03 1.95 15.69; O117 0.47 2.60 16.09; O122 1.93 4.78 16.77; H125 2.71 5.15 17.22; Hf126 1.99 2.76 17.35; I127 0.59 2.80 19.70; I128 3.01 -0.05 17.99; I129 4.70 3.57 18.09", "the saddle": "O81 4.54 3.00 12.84; O90 2.39 3.70 13.98; O96 5.44 1.39 14.89; Hf99 1.99 5.58 14.82; Hf102 4.49 3.28 14.80; O104 6.51 3.75 14.96; O110 4.09 5.28 15.28; O114 2.99 2.14 15.77; O117 0.36 2.58 16.11; O122 1.98 4.80 16.74; H125 3.60 4.86 17.64; Hf126 1.86 2.97 17.31; I127 0.64 3.04 19.77; I128 3.12 0.04 17.98; I129 4.79 3.86 18.28", "the path's end": "O81 4.54 3.00 12.84; O90 2.39 3.70 13.98; O96 5.43 1.39 14.90; Hf99 1.98 5.58 14.82; Hf102 4.49 3.29 14.80; O104 6.51 3.75 14.97; O110 4.10 5.27 15.31; O114 2.97 2.15 15.78; O117 0.35 2.59 16.11; O122 1.92 4.84 16.72; H125 5.07 5.05 18.07; Hf126 1.86 3.06 17.30; I127 0.73 3.07 19.81; I128 3.27 0.06 18.02; I129 4.91 3.44 18.26"}, "run_times": ["search for the lowest product with the learned potential PET-MAD and D3(BJ), 2 runs (129 to 131 atoms): 431 to 589 s each on 16 vCPUs (AMD EPYC).", "first guesses at the step's saddles with the learned potential PET-MAD and D3(BJ), 2 runs (129 to 131 atoms): 386 to 396 s each on 16 vCPUs (AMD EPYC, Intel Xeon).", "relaxations with a learned potential, and not DFT, 2 runs (127 to 129 atoms): 23 to 27 s each on one shared H100.", "checks of the proposed structures with the learned potential PET-MAD and D3(BJ), 3 runs (129 to 131 atoms): 35 to 153 s each on 8 vCPUs (AMD EPYC, Intel Xeon).", "r²SCAN+rVV10 relaxation in our DFT code, with the learned potential PET-MAD choosing the steps, 11 runs (126 to 129 atoms): 44 to 129 s each on 16 vCPUs (AMD EPYC, Intel Xeon).", "r²SCAN+rVV10 single point in our DFT code, with a search for lower electronic states, 16 runs (126 to 129 atoms): 99 to 404 s each on 16 vCPUs (AMD EPYC, Intel Xeon).", "r²SCAN+rVV10 relaxation of a molecule in our DFT code, with the learned potential PET-MAD choosing the steps, 2 runs (2 to 5 atoms): 19 to 23 s each on 8 vCPUs (AMD EPYC, AMD EPYC 9755).", "r²SCAN+rVV10 single point of a molecule in our DFT code, with a search for lower electronic states, 2 runs (2 to 5 atoms): 25 to 40 s each on 8 vCPUs (AMD EPYC, AMD EPYC 9755).", "search for the step's paths with the learned potential PET-MAD and D3(BJ) (129 atoms): 2,881 s on 16 vCPUs (AMD EPYC).", "searches for saddles and their ends with a learned potential, and not DFT, 3 runs (129 atoms): 26 to 205 s each on one shared H100.", "turning groups about their bonds, with no energies: 2 s on 4 vCPUs (Intel Xeon).", "r²SCAN+rVV10 search for saddles and their ends in our DFT code, with the learned potential PET-MAD choosing the steps (129 atoms): 1,401 s on 16 vCPUs (Intel Xeon 6975P-C).", "rev-vdW-DF2 single point in our DFT code, with a search for lower electronic states, 2 runs (127 to 129 atoms): 76 to 106 s each on 16 vCPUs (AMD EPYC).", "RPBE single point in our DFT code, with a search for lower electronic states, 2 runs (127 to 129 atoms): 69 to 85 s each on 16 vCPUs (Intel Xeon).", "HSE06-D3(BJ) single point in our DFT code, with a search for lower electronic states (127 atoms): 508 s on 16 vCPUs (AMD EPYC).", "ωB97M-V single point in our DFT code, with a search for lower electronic states (127 atoms): 1,650 s on 16 vCPUs (AMD EPYC).", "rev-vdW-DF2 single point of a molecule in our DFT code, with a search for lower electronic states (2 atoms): 15 s on 8 vCPUs (AMD EPYC 9755).", "RPBE single point of a molecule in our DFT code, with a search for lower electronic states (2 atoms): 16 s on 8 vCPUs (AMD EPYC 9755).", "HSE06-D3(BJ) single point of a molecule in our DFT code, with a search for lower electronic states (2 atoms): 15 s on 8 vCPUs (AMD EPYC 9755).", "ωB97M-V single point of a molecule in our DFT code, with a search for lower electronic states (2 atoms): 128 s on 8 vCPUs (AMD EPYC 9755).", "HSE06-D3(BJ) single point in our DFT code, with a search for lower electronic states (129 atoms): 26 s on one H200.", "ωB97M-V single point in our DFT code, with a search for lower electronic states (129 atoms): 47 s on one H200.", "rev-vdW-DF2 single points on 3 structures in our DFT code, with a search for lower electronic states (129 atoms): 262 s on 16 vCPUs (Intel Xeon).", "RPBE single points on 3 structures in our DFT code, with a search for lower electronic states (129 atoms): 153 s on 16 vCPUs (AMD EPYC).", "HSE06-D3(BJ) single points on 3 structures in our DFT code, with a search for lower electronic states (129 atoms): 1,677 s on 16 vCPUs (AMD EPYC).", "ωB97M-V single points on 3 structures in our DFT code, with a search for lower electronic states (129 atoms): 6,740 s on 16 vCPUs (Intel Xeon).", "r²SCAN+rVV10 force constants by finite differences in our DFT code, 4 runs (127 to 129 atoms): 801 to 1,321 s each on 16 vCPUs (Intel Xeon).", "r²SCAN+rVV10 force constants by finite differences in our DFT code (2 atoms): 39 s on 8 vCPUs (AMD EPYC 9755)."]}